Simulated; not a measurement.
{"formula": "LaPtO3", "space_group": "Pbcm", "property": "electric field gradients and quadrupole couplings", "method": {"name": "r²SCAN", "program": "dft", "known_error": "In our tests on 74 crystals, none a known magnet or with a U, 83 quadrupole couplings lay typically 10% from the measured ones, but small ones can be far off, and in four salts with nearly degenerate d orbitals Fe's Mössbauer splittings were mostly 1.6 to 3 times too large."}, "notes": ["The gradients are for atoms at rest. Vzz is the tensor's principal value of largest size. A coupling is the size of eQVzz/h, for the isotope's tabulated quadrupole moment Q (Stone, IAEA, INDC(NDS)-0833, 2021). A site's number counts its element's sites in the structure's order.", "Spin–orbit coupling is left out, which can move the gradients at and beside Pt. In our tests it moved some heavy elements' by next to nothing, and Bi's in Bi₂Se₃ by over half.", "The gradients are those of the magnetic state, whose order, uneven filling of the orbitals or slight distortion can give a site a gradient or an asymmetry that the structure's symmetry forbids. Where it makes a site's atoms differ, the largest is given. An NQR line leaves out the hyperfine field of that order, which would split it.", "The remaining notes are on the crystal's structure and ground state.", "With spin–orbit coupling a gap in r²SCAN is usually too narrow, so it needn't be nearer the real one than the gap without.", "r²SCAN can choose the wrong magnetic order, or give one to a crystal that really has none."], "caution": "The crystal's structure or ground state is in some doubt; see the notes after the results.", "values": {"sites": {"La": {"Vzz_1e21_V_per_m2": 7.48, "asymmetry": 0.72, "Vzz_axis": "along b", "isotope": "139La", "quadrupole_coupling_size_MHz": 37.3, "highest_NQR_line_MHz": 7.55}, "Pt": {"Vzz_1e21_V_per_m2": null}, "O1": {"Vzz_1e21_V_per_m2": 7.82, "asymmetry": 0.27, "isotope": "17O", "quadrupole_coupling_size_MHz": 4.84, "highest_NQR_line_MHz": 1.43}, "O2": {"Vzz_1e21_V_per_m2": 8.96, "asymmetry": 0.14, "isotope": "17O", "quadrupole_coupling_size_MHz": 5.55, "highest_NQR_line_MHz": 1.66}}}, "structure": {"cell": {"a": 4.054, "b": 13.081, "c": 5.648}, "sites": [["La", "4d", 0.2364, 0.0814, 0.25], ["Pt", "4d", 0.4326, 0.8314, 0.25], ["O", "4c", 0.36, 0.25, 0], ["O", "8e", 0.2441, 0.5791, 0.5085]], "relaxed_in": "r²SCAN", "starting_structure": "a calculated one from the Alexandria database"}, "ground_state": {"method": "r²SCAN", "program": "dft", "energy_above_hull_meV_per_atom": 54, "magnetic_order": "antiferromagnetic"}, "notes_on_the_results": {"notes": ["In 10²¹ V/m², Vzz comes out as +4.57 (asymmetry 0.00) at Pt. That isn't given as a value, since it's what is left of large parts that cancel, on which our codes have disagreed.", "The remaining notes are on the crystal's structure and ground state.", "Without a U, the gap in r²SCAN of a compound with moments on an open d shell can be several times too narrow.", "The moments vanish in a run with spin–orbit coupling, so the magnetic order that is given may exist only without it."]}, "run_times": {"this_property": ["r²SCAN single point with electric field gradients (20 atoms, 300 k-points, spin-polarised): 2.0 min on 16 vCPUs (AMD EPYC)."]}}